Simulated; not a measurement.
{"formula": "LiZrPdTl", "space_group": "F-43m", "property": "relaxed structure and formation energy", "method": {"name": "r²SCAN", "program": "our DFT code", "known_error": "On alloys and other crystals with few anions or none in our tests, it missed measured formation enthalpies by 0.05 eV per atom and volumes by 1.5% on average. Its competing phases and elements may have used any of our builds. Put on one zero, their energies agreed within 0.13 meV per atom in nine of ten, but about one magnetic run in fifty ended in another state."}, "notes": ["A learned potential took the relaxation's first steps, and DFT finished it. No distortion of lower symmetry was looked for, except any that an order of spins or orbitals brings, so the crystal may be unstable against one.", "The values with spin–orbit coupling rest on a further run, with no atom moved. All the others leave it out. In our tests on six compounds, our DFT code and VASP differed by 0.01 eV per atom on average in the coupling's effect on the formation energy.", "The hull is built from a list of measured and predicted phases of these elements, in the same method. Most of those were relaxed by a learned potential and then loosely by DFT, which in a few left the potential's cell as it was.", "In our tests the cohesive energies of 22 transition metals missed by 0.4 eV per atom on average, and a compound carries its elements' errors in proportion.", "Without spin–orbit coupling, which lowers free atoms of Tl, Pb, Bi and Po, the cohesive energy is too high.", "Our list of phases has no other structure of this formula, so none was compared.", "In an intermetallic compound, boride, carbide or silicide of a transition metal, the gap in r²SCAN can be too wide as well as too narrow."], "caution": "Some of these results are doubtful; see the notes after them.", "structure": {"cell": {"a": 6.545}, "sites": [["Li", "4a", 0, 0, 0], ["Zr", "4c", 0.25, 0.25, 0.25], ["Pd", "4b", 0.5, 0.5, 0.5], ["Tl", "4d", 0.75, 0.75, 0.75]], "relaxed_in": "r²SCAN", "before_relaxation": {"source": "a calculated one from the Open Quantum Materials Database", "space_group": "F-43m", "cell": {"a": 6.587}, "sites": [["Li", "4a", 0, 0, 0], ["Zr", "4c", 0.25, 0.25, 0.25], ["Pd", "4b", 0.5, 0.5, 0.5], ["Tl", "4d", 0.75, 0.75, 0.75]]}}, "values": {"formation_energy_eV_per_atom": -0.459, "energy_above_hull_meV_per_atom": 17, "cohesive_energy_eV_per_atom": 3.82, "band_gap_eV": 0.62, "gap_is_direct": false, "least_direct_gap_eV": 1.26, "density_g_per_cm3": 9.69, "volume_Å3_per_atom": 17.52, "magnetic_order": "none", "formation_energy_with_spin_orbit_eV_per_atom": -0.482, "band_gap_with_spin_orbit_eV": 0.62, "least_direct_gap_with_spin_orbit_eV": 1.05, "dimensions_of_bonding": 3, "is_polar": false, "nearest_neighbours_Å": {"Li–Tl": 2.83, "Li–Zr": 2.83, "Zr–Pd": 2.83}, "neighbours": {"Li": "4 Zr at 2.83 Å, 4 Tl at 2.83 Å and 6 Pd at 3.27 Å", "Zr": "4 Li at 2.83 Å, 4 Pd at 2.83 Å and 6 Tl at 3.27 Å", "Pd": "4 Zr at 2.83 Å, 4 Tl at 2.83 Å and 6 Li at 3.27 Å", "Tl": "4 Li at 2.83 Å, 4 Pd at 2.83 Å and 6 Zr at 3.27 Å"}, "lowest_mixture_of_other_formulas": [{"formula": "Zr2Pd2Tl", "space_group": "P4_2/mnm", "share_of_atoms": 0.625, "formation_energy_eV_per_atom": -0.595, "structure_is_by_analogy": true}, {"formula": "Li2Tl", "space_group": "Cmcm", "share_of_atoms": 0.375, "formation_energy_eV_per_atom": -0.276, "structure_is_from": "the Materials Project"}], "energy_above_that_mixture_meV_per_atom": 17}, "notes_on_the_results": {"notes": ["With a gap as narrow as this crystal's, r²SCAN can put the wrong valley lowest, as it does in Ge.", "The formation energy is relative to bcc Li, ω-Zr (lower in r²SCAN than its usual form), fcc Pd (ferromagnetic in r²SCAN, unlike the real metal; the moments lower that metal by about 10 meV per Pd atom) and hcp Tl.", "No moments survive from a start with parallel spins.", "The band gap is indirect, from a point near k = (0.25, 0.25, 0) to X. The least direct gap lies at X. Here k is in the reciprocal axes of the conventional cell."]}, "run_times": {"relaxation_and_ground_state": ["The learned potential PET-MAD, first guess at the structure, which DFT may not use (4 atoms): 13 s on 4 vCPUs (Intel Xeon).", "Our DFT code, r²SCAN single point, 3 runs (4 atoms): from 5 s (8×8×8 k-mesh) to 6 s (5×5×5 k-mesh, spin-polarised) on 4 vCPUs (Intel Xeon), summing to 16 s.", "Our DFT code, r²SCAN relaxation (4 atoms, 7×7×7 k-mesh, 5 steps): 6 s on 4 vCPUs (Intel Xeon).", "Our DFT code, r²SCAN single point with band energies, 2 runs (4 atoms, 7×7×7 k-mesh): 5 s (bands at 18 k-points) and 8 s (bands at 73 k-points) on 4 vCPUs (Intel Xeon).", "Our DFT code, r²SCAN+SOC single point with band energies (4 atoms, 6×6×6 k-mesh, bands at 9 k-points): 7 s on 4 vCPUs (Intel Xeon).", "Together these used 3.7 vCPU-minutes."]}}